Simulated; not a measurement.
{"formula": "Ti3GeO7", "space_group": "P2_1/m", "property": "point defect", "of": {"defect": "Ti vacancy", "site": ["Ti", "2e", 0.7415, 0.25, 0.1601]}, "method": {"name": "r²SCAN supercell at one k-point, searched from several starting structures in PBEsol, corrected for its size, and set against HSE06's band edges", "program": "VASP 6.6.1, with our DFT code for the band edges and the permittivity, and pydefect 0.10.1 for the correction"}, "notes": ["Only the nearest neighbours are listed, so longer bonds may be left out.", "The remaining notes are on the crystal's structure and ground state.", "The gap in r²SCAN is typically 20 to 30% too narrow, by our tests."], "caution": "Some of these results are doubtful; see the notes after them.", "values": {"stable_charges": null, "transition_levels": null, "formation_energy_with_fermi_level_at_valence_band_top_eV": null, "formation_energy_with_fermi_level_in_mid_gap_eV": null}, "structure": {"cell": {"a": 6.529, "b": 3.741, "c": 10.682, "beta": 96.98}, "sites": [["Ti", "2e", 0.0453, 0.25, 0.392], ["Ti", "2e", 0.1929, 0.25, 0.0641], ["Ti", "2e", 0.7415, 0.25, 0.1601], ["Ge", "2e", 0.488, 0.25, 0.619], ["O", "2e", 0.0672, 0.25, 0.2176], ["O", "2e", 0.2429, 0.25, 0.8803], ["O", "2e", 0.3527, 0.25, 0.4549], ["O", "2e", 0.4544, 0.25, 0.1271], ["O", "2e", 0.7485, 0.25, 0.3328], ["O", "2e", 0.8567, 0.25, 0.9825], ["O", "2e", 0.9612, 0.25, 0.5728]], "relaxed_in": "r²SCAN", "starting_structure": "a guess, made by putting other elements into another crystal's structure, and relaxing or resizing it with learned potentials"}, "ground_state": {"method": "r²SCAN", "program": "our DFT code", "energy_above_hull_meV_per_atom": 79, "magnetic_order": "none"}, "notes_on_the_results": {"notes": ["By its imaginary polar vibration the perfect crystal would distort at 0 K, and these numbers are for the undistorted form.", "Charges from +2 to −4 were calculated, in a supercell of 88 atoms whose images lie 9.9 Å apart. There, at one mean-value k-point, away from Γ, VASP relaxed 62 defect structures with PBEsol, and then, with r²SCAN, the best at each charge that the defect held. A relaxation stops, often at its first step in the second functional, once it is predicted to gain under 4 meV more in the first or 8 meV in the second, and that gain is counted. One that runs out of steps may have up to 50 meV left. The size correction (after Kumagai and Oba) uses a static permittivity taken as 33 to over 200 by axis. In our DFT code's perturbation theory with r²SCAN a polar vibration is imaginary, at 157i cm⁻¹, so the crystal has no static permittivity of its own, and that vibration is taken as real and very soft. Of three sites it is on the one that is lowest at a charge of −4, by 0.56 and 0.91 eV in PBEsol. Its other charges were started only there, and on another site its levels may differ.", "In our DFT code's perturbation theory with r²SCAN a polar vibration at Γ is imaginary, at 157i cm⁻¹, so the crystal would distort, unless zero-point motion or heat holds it. The numbers below are for its undistorted form, and may include some of that distortion's gain. Any correction for the cell's size uses a stand-in for its permittivity. So they are printed only as calculated, and, whatever is said below, none counts as a value.", "The band edges are HSE06's, by our DFT code, 3.0 eV apart. Aligned by the mean electrostatic potential, HSE06's valence-band top lies 0.38 eV below r²SCAN's, and its conduction-band bottom 0.54 eV above r²SCAN's, whose gap is 2.09 eV with the supercell's settings. Unless it is said below, a deep level stays put while those edges move, so its depth changes by that edge's shift.", "The defect's levels aren't settled, since at a charge of +2 and 0 the whole cell rearranged. Started from the same rearrangement, the perfect supercell gains nothing that matters in PBEsol, so the rearrangement is the defect's own, and reaches too far for this cell.", "The study goes on without counting those runs of the defect, so none of the numbers below is settled. That leaves no calculated state at a charge of +2 and 0, though one there may be stable. It may lie far lower, so any formation energy below may be far too high, and any charge beyond those that were calculated is a guess. As the Fermi level rises through the gap, the defect's charge goes from +1 to −2, then −4. (+1/−2) isn't settled: at a charge of 0, a state that holds its hole may be missing. The charge of +1 may not be stable at all, since the state at a charge of −1 may lie lower. (−2/−4) lies 1.71 eV above the valence-band top and 1.30 eV below the conduction-band bottom. It takes more than one electron at once (negative U), and there the charge −3 lies 0.61 eV higher with its hole self-trapped (and its self-interaction taken out).", "At a charge of −4, one Ge atom nearby moves 1.4 Å towards the site, and then has 3 O at 1.87 to 2.26 Å. At a charge of −2, one Ge atom nearby moves 2.4 Å, and then has 3 O at 1.72 to 1.81 Å. At a charge of +1, with one unpaired electron and 41% of the atoms' spin on one Ge, one O atom nearby moves 2.2 Å, and then has 2 Ge at 1.72 to 1.86 Å, while one other O atom moves 1.2 Å, and two O have formed a bond of 1.47 Å.", "Formation energy, not settled: 0.96 eV with the Fermi level in mid-gap (3.33 eV at the valence-band top and −4.66 eV at the conduction-band bottom), under the conditions of growth that favour the defect most, with a chemical potential, counted from the element at 0 K, of −4.52 eV for Ti, in equilibrium with elemental Ge, solid GeO₂ from the Materials Project and solid TiO₂ from the Materials Project. Where the energy is below zero, the defect would form until it had moved the Fermi level. These energies put the crystal 79 meV per atom above its competing phases of other formulas, so it is taken as level with them, which narrows the chemical potentials' range or fixes them.", "At a charge of +2 at least one starting structure didn't settle, or rearranged the whole cell, and is left out. At a charge of −2 or above, the vacancy's holes can bond the anions around it in many ways. So further starting structures brought those anions together, or moved one towards the empty site. The most promising new structures, if any, were also relaxed in r²SCAN, and count where it finds them clearly lower. A still lower one isn't ruled out.", "These further numbers aren't settled. States at a charge of +2 and 0 aren't counted, since the whole cell rearranged. If they are counted, then by r²SCAN's own states, at +2, +1, 0, −1, −2, −3 and −4, without the trapped one, (−1/−2) lies 4.19 eV inside the valence band, (0/−2) lies 1.40 eV below the conduction-band bottom, (0/−1) lies 4.41 eV inside the conduction band and the uncounted state at a charge of +2 misses being stable by 1.32 eV. A level so far inside a band says little of the defect, since one of its two states is then far from the lowest at its charge. The formation energy in mid-gap is then 0.74 eV, under the conditions of growth that favour the defect most. The distortion that traps the hole costs 0.89 eV, so that its light would peak at 1.02 eV."], "on_the_method": {"known_error": "This sort of defect wasn't checked systematically, but donors' levels deeper than 0.1 eV were 0.4 eV from measured ones on average, and anion vacancies' 0.6 eV; formation energies were 0.5 eV off for Schottky and Frenkel pairs, nearly all in halides, and a like calculation of neutral oxygen vacancies was 0.8 eV off."}}, "run_times": {"this_property": ["Our DFT code, r²SCAN single point (22 atoms, 36 k-points): 11 s on 4 vCPUs (AMD EPYC).", "Our DFT code, HSE06 single point with band energies (22 atoms, 36 k-points, bands at 5 k-points): 2.4 min on 16 vCPUs (AMD EPYC).", "Our DFT code, r²SCAN single point with band energies (22 atoms, 80 k-points, bands at 4 k-points): 15 s on 4 vCPUs (AMD EPYC).", "Our DFT code, r²SCAN DFPT Γ-point phonons, permittivity and Born charges with their ground state (22 atoms, 60 k-points, further k-points of its own for the field's response): 56 s on 16 vCPUs (AMD EPYC).", "pydefect, finite-size charge corrections, 61 runs: 2 to 8 s each on 4 vCPUs, summing to 2.8 min.", "Its runs, timed or not, include those on the perfect crystal, and any on an element, but not those behind its hull of competing phases."]}}